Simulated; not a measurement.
{"formula": "Hg2ZnTe3", "space_group": "Cc", "property": "Seebeck coefficient against doping and temperature", "of": {"carriers": "holes"}, "method": {"name": "Boltzmann equation at a constant relaxation time, on HSE06's bands with spin–orbit coupling, as our own script fitted them to its levels and r²SCAN's", "program": "The DFT code and BoltzTraP2 26.3.1", "known_error": "In our tests on five undoped semimetals at 300 K, it had the wrong sign in two, and missed the measured coefficients by 8 to 79 μV/K, while it gave another, Fe₂VAl, a false gap of about 1 eV. In later tests with the DFT code on ScAs and WSi₂, whose bands overlap by over 1 eV, it had the right signs, and missed their small coefficients by up to 7 μV/K. In our tests on 16 doped crystals with gaps under 1 eV in r²SCAN, it missed 66 measured coefficients by 20 μV/K in the median, and nine in ten by under 70."}, "notes": ["BoltzTraP2 interpolated the bands from 249 k-points that symmetry leaves distinct, and misses further points near the edges by about 2 meV.", "The undoped values hang on the gap, and the coefficient above all on the assumption that electrons and holes have the same relaxation time. At 300 K they hold only for a perfect crystal, since a real one's defects can outnumber so few carriers.", "Each mass is that of one parabolic band with as many holes and the same conductivity or Seebeck coefficient. Those are of the holes alone, and count the undoped crystal's own among them.", "The values without an axis are for grains of all orientations side by side. In so low a symmetry the axes are the conductivity's principal ones, which are found anew at each doping and temperature.", "While one sign of carrier conducts, the coefficient depends on how the relaxation time changes with energy, and not on its length. The second set of values has scattering in proportion to the density of states, which in doped crystals missed measurements by more, nearly always falling short, and sometimes had the wrong sign.", "The highest power factor is sought among the dopings of 10¹⁷ to 10²¹ per cm³ that give the coefficient the carriers' own sign, and leave the Fermi level within 0.5 eV of the gap.", "Doping only moves the Fermi level in the static crystal's bands, which is crude at 10²¹ per cm³. Phonon drag and polarons are left out, and whether the crystal can be so doped or so heated isn't calculated.", "The remaining notes are on the crystal's structure and ground state.", "With spin–orbit coupling a gap in r²SCAN+rVV10 is usually too narrow, so it needn't be nearer the real one than the gap without."], "caution": "Some of these results are doubtful; see the notes after them.", "structure": {"cell": {"a": 7.79, "b": 13.539, "c": 7.785, "beta": 109.25}, "sites": [["Hg", "4a", 0, 0.0847, 0], ["Hg", "4a", 0.0037, 0.2551, 0.4996], ["Zn", "4a", 0.0009, 0.42, 0.9984], ["Te", "4a", 0.1163, 0.4261, 0.3588], ["Te", "4a", 0.1212, 0.2603, 0.8824], ["Te", "4a", 0.1428, 0.0846, 0.3833]], "relaxed_in": "r²SCAN+rVV10", "starting_structure": "a calculated one from the Alexandria database"}, "values": {"net_doping_per_cm3": [1e+18, 1e+19, 1e+20, 1e+21], "seebeck_coefficient_microvolt_per_K": {"300 K": [426, 236, 88, 28], "600 K": [402, 330, 154, 53], "900 K": [-61, 343, 204, 75]}, "seebeck_coefficient_with_scattering_by_density_of_states_microvolt_per_K": {"300 K": [364, 179, 54, 8], "600 K": [-348, 206, 103, 15], "900 K": [-224, -206, 123, 24]}, "seebeck_coefficient_by_axis_microvolt_per_K": {"best conducting": {"300 K": [418, 229, 88, 28], "600 K": [402, 327, 154, 56], "900 K": [-58, 343, 204, 81]}, "second": {"300 K": [430, 239, 88, 27], "600 K": [400, 331, 154, 53], "900 K": [-65, 342, 202, 75]}, "third": {"300 K": [434, 242, 89, 28], "600 K": [403, 333, 155, 51], "900 K": [-59, 345, 205, 70]}}, "conductivity_over_relaxation_time_1e18_per_ohm_m_s": {"300 K": [0.065, 0.63, 5.8, 45], "600 K": [0.068, 0.59, 5.6, 44], "900 K": [0.28, 0.59, 5.3, 43]}, "conductivity_over_relaxation_time_by_axis_1e18_per_ohm_m_s": {"best conducting": {"300 K": [0.071, 0.69, 6.0, 46], "600 K": [0.072, 0.62, 5.8, 46], "900 K": [0.29, 0.61, 5.5, 45]}, "second": {"300 K": [0.063, 0.62, 5.8, 45], "600 K": [0.068, 0.59, 5.6, 44], "900 K": [0.29, 0.58, 5.3, 43]}, "third": {"300 K": [0.06, 0.59, 5.7, 44], "600 K": [0.066, 0.57, 5.5, 43], "900 K": [0.28, 0.58, 5.2, 41]}}, "undoped_seebeck_coefficient_microvolt_per_K": {"300 K": -509, "600 K": -248, "900 K": -165}, "undoped_seebeck_coefficient_with_scattering_by_density_of_states_microvolt_per_K": {"300 K": -598, "600 K": -284, "900 K": -186}, "undoped_seebeck_coefficient_by_axis_microvolt_per_K": {"best conducting": {"300 K": -497, "600 K": -245, "900 K": -164}, "second": {"300 K": -514, "600 K": -250, "900 K": -168}, "third": {"300 K": -515, "600 K": -248, "900 K": -164}}, "undoped_conductivity_over_relaxation_time_1e18_per_ohm_m_s": {"300 K": 0.0007, "600 K": 0.069, "900 K": 0.38}, "undoped_conductivity_over_relaxation_time_by_axis_1e18_per_ohm_m_s": {"best conducting": {"300 K": 0.00072, "600 K": 0.071, "900 K": 0.39}, "second": {"300 K": 0.0007, "600 K": 0.07, "900 K": 0.38}, "third": {"300 K": 0.00068, "600 K": 0.067, "900 K": 0.37}}, "undoped_carriers_of_each_sign_per_cm3": {"300 K": 990000000000000.0, "600 K": 1.2e+17, "900 K": 8.4e+17}, "fermi_level_below_the_valence_band_top_eV": {"300 K": [-0.06, 0.0, 0.12, 0.45], "600 K": [-0.18, -0.06, 0.1, 0.44], "900 K": [-0.3, -0.15, 0.06, 0.43]}, "conductivity_mass_in_electron_masses": {"300 K": [0.44, 0.44, 0.48, 0.63], "600 K": [0.47, 0.48, 0.5, 0.63], "900 K": [0.51, 0.51, 0.53, 0.65]}, "seebeck_mass_in_electron_masses": {"300 K": [0.59, 0.6, 0.67, 0.93], "600 K": [0.65, 0.65, 0.69, 0.9], "900 K": [0.69, 0.69, 0.72, 0.87]}, "highest_power_factor_over_relaxation_time_1e10_W_per_m_K2_s": {"300 K": 4.7, "600 K": 14, "900 K": 26}, "doping_at_that_power_factor_per_cm3": {"300 K": 6e+19, "600 K": 2e+20, "900 K": 4e+20}, "seebeck_coefficient_at_that_power_factor_microvolt_per_K": {"300 K": 114, "600 K": 128, "900 K": 112}, "gap_of_these_bands_eV": 0.38}, "ground_state": {"method": "r²SCAN+rVV10", "program": "dft", "energy_above_hull_meV_per_atom": 5, "magnetic_order": "none"}, "notes_on_the_results": {"notes": ["The bands are r²SCAN's, corrected by a fit to HSE06's own levels at 36 k-points. Near the edges the fit misses a point that is left out of it by about 7 meV, on average.", "The bands have a gap of 0.38 eV, against next to no gap or overlap in r²SCAN with spin–orbit coupling. HSE06 was made self-consistent on a thin k-mesh, which can widen a narrow gap by about 0.05 eV.", "Within 0.3 eV of their top, the valence bands have maxima at Γ (one valley, shared by 2 bands).", "The undoped crystal's own electrons and holes change the coefficient by 10 μV/K or more up to 10¹⁸ per cm³ at 600 K and up to 10¹⁹ at 900 K, and the second set's often at heavier doping and lower temperature too. Those values, of which some even have their sign reversed, hang on the gap, and on giving electrons and holes the same relaxation time.", "The remaining notes are on the crystal's structure and ground state.", "In r²SCAN+rVV10, a gap as narrow as this crystal's is often half the real one, or less."]}, "run_times": {"this_property": ["r²SCAN single point, 2 runs (12 atoms): 32 s (3×3×3 k-mesh) and 72 s (108 k-points) on 4 vCPUs (Intel Xeon).", "r²SCAN single point with band energies, 3 runs (12 atoms, 4×4×4 k-mesh): from 23 s (bands at 5 k-points) to 75 s (bands at 94 k-points) on 4 vCPUs, summing to 2.3 min.", "r²SCAN+SOC single point with band energies, 8 runs (12 atoms, 60 k-points): from 30 s (bands at 5 k-points) to 83 s (bands at 54 k-points) on 16 vCPUs (AMD EPYC), summing to 8.2 min.", "Gaussian-process model of a hybrid's correction to the bands, 3 runs: 2 s each on 4 vCPUs (AMD EPYC), summing to 6 s.", "HSE06+SOC single point with band energies, 4 runs (12 atoms, 12 k-points, light settings): from 2.2 min (bands at 6 k-points) to 3.2 min (bands at 9 k-points) on 32 vCPUs (AMD EPYC), summing to 10 min.", "BoltzTraP2, band interpolation and Boltzmann transport (12 atoms, 12 bands, 249 irreducible k-points): 15 s on 4 vCPUs (AMD EPYC).", "BoltzTraP2, band interpolation and search for valleys (12 atoms, 12 bands, 249 irreducible k-points): 10 s on 4 vCPUs (AMD EPYC).", "Together these used 8.0 vCPU-hours."]}}